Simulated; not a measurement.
{"material": "amorphous SiO₂/largely crystalline HfO₂ with an oxide layer of 50% Dy and 50% Gd, at 3.6×10¹⁴ cations/cm²", "family": "thinner and thicker dipole layers between amorphous silica and largely crystalline hafnia", "design": {"dopant": "Dy", "codopant": "Gd", "share": 50, "cations": 4}, "added_cations_1e14_per_cm2": {"Dy": 1.81, "Gd": 1.81}, "method": "Learned potentials made this structure. NEP89 quenched the two films, and PET-MAD relaxed them, and then, with every mass set to 25 u, melted the middle of the stack at 5000 K, held it at 3200 K for 4.5 ps, cooled it to 1400 K in 9 ps and then to 100 K, and relaxed it. r²SCAN in VASP at 420 eV (PAW, Γ point, dipole correction) then relaxed it for up to 12 steps, towards 0.12 eV/Å. Atoms tagged 0 stayed where the potentials put them, and those tagged 2 moved as one body. A threshold shift is the vacuum step of a blank, which is the same stack with a layer of HfO₂, less this stack's. The learned potential is poor for open 4f shells, so it melted Y in place of Dy, and only the DFT relaxation tells the two apart. There Dy is trivalent, with its 4f electrons held in the core, so their levels are left out of the gap. The learned potential is poor for open 4f shells, so it melted Y in place of Gd, and only the DFT relaxation tells the two apart. There Gd is trivalent, with its 4f electrons held in the core, so their levels are left out of the gap. Our DFT code has no PAW file of Eu, Gd or Yb with 4f in the core, so VASP calculated these cells. The undoped ones are our DFT code's. The blank's layer has as many cations as this one. What HSE06 adds to the blank is taken from a blank with eight. No cell was tested for whether bonds still join the silica to the hafnia.", "check_against_measurements": "At this dose the method failed its check. With La, Al and Y, mean shifts from the blank were 0.165 V off, where predicting no shift gives 0.166, though the three came out in the measured order. From the stack with no layer, which wasn't the check's zero, they were 0.05 V off. The measured values were interpolated or scaled from other doses, and the other elements and quantities are unchecked at this one. Measured with Dy alone, in other stacks: about −0.25 V from a 1 nm cap, of which an unknown share reached the interface (Van Elshocht et al., Journal of Vacuum Science and Technology B 27, 209, 2009). Measured with Gd alone, in other stacks: about −0.35 V from a cap of unknown dose, though +0.11 V without the gate's silicon overlayer (Caraveo-Frescas et al., Applied Physics Letters, 2012).", "limits": "There is no silicon channel, gate metal or fixed charge, and the layer was put at the interface by hand. The potentials have no explicit long-range electrostatics. PET-MAD's energies favour large dipoles more than r²SCAN's do, so it probably exaggerates differences between layers. The slab's free faces can set its gap. The melt's height is fixed by an assumed volume for each oxide, which the added thickness mostly repeats.", "note": "This is one small glass. Its step scatters from glass to glass by 0.6 to 1.2 V, depending on the layer, so only the mean of many is a prediction. A state's shares are of its weight inside VASP's PAW spheres, and another division would give other shares.", "caution": "Some of these results are doubtful; see the notes after them.", "zero_of_the_shifts": "The blank only adds HfO₂ to HfO₂, which should shift nothing, yet its vacuum step lies 0.21 ± 0.05 V from that of the stack with no layer, for an unknown cause. So the zero of these shifts is unsure by about that much, and those from the blank were mostly more negative than the measured ones.", "threshold_shift_of_all_cells_V": {"mean": -0.305, "standard_error": 0.072, "cells": 127, "mean_from_the_stack_with_no_layer": -0.09}, "r2SCAN": {"vacuum_step_hafnia_less_silica_eV": -0.473, "slab_gap_eV": 4.183, "highest_filled_state_shares": {"O": 0.93, "Si": 0.0, "Hf": 0.07, "Gd": 0.0, "Dy": 0.0}, "lowest_empty_state_shares": {"O": 0.13, "Si": 0.0, "Hf": 0.84, "Gd": 0.01, "Dy": 0.01}, "threshold_shift_V": -0.486, "largest_force_left_eV_per_angstrom": 0.116, "dopants": {"Dy": {"effective_coordination_number": 5.42, "oxygen_bond_angstrom": 2.27, "share_of_its_oxygens_on_Si": 0.3, "share_of_its_oxygens_on_Hf": 0.9}, "Gd": {"effective_coordination_number": 5.53, "oxygen_bond_angstrom": 2.288, "share_of_its_oxygens_on_Si": 0.67, "share_of_its_oxygens_on_Hf": 0.58}}, "Si_O_Si_bridges": 43, "oxygens_on_one_Si": 10, "O_O_bonds": 0}, "structure_from_the_learned_potentials": {"cell_angstrom": [10.5, 10.5, 28.0], "elements": "O O O Si O O Si Si O O O O O O Si O O Si Si O O O Si O O Si Si Si Si O O O Si Si O O O O O O O O O Si O Si O O O O O O Si Si Si O Si O Si O Si O O Si O Si Si O O O O O O O Hf O O O Hf O O O Hf O O O O Hf Hf Hf O Hf Hf Hf O Hf Hf O Hf O Hf Hf O O O Hf Hf O O O O O Hf O O O Hf O O O Hf Hf O Hf O Hf Hf O O O O O O O O O Hf O O O O O O O Gd Gd O O Dy O Dy O O O", "tags": "0010101110110011100001100000111101010111100011001100110001111111000011002121222112111212221121211121112122122111121222122221211111122211222212121111111111", "positions_angstrom": [[1.993, 1.491, 8.986], [4.124, 2.274, 7.589], [3.933, 1.75, 14.152], [9.264, 4.665, 6.064], [8.532, 9.023, 10.272], [5.684, 2.677, 5.557], [4.963, 9.007, 9.357], [4.885, 3.714, 10.691], [8.187, 1.027, 10.387], [8.797, 4.752, 7.619], [9.622, 7.358, 11.93], [1.175, 5.863, 9.875], [2.145, 7.383, 8.049], [10.11, 0.345, 8.741], [6.284, 6.317, 9.884], [10.316, 1.971, 11.597], [3.45, 3.567, 9.908], [0.971, 0.713, 7.978], [4.201, 2.12, 5.983], [4.209, 0.537, 5.621], [8.827, 8.846, 6.074], [5.664, 2.347, 10.177], [8.662, 10.366, 9.352], [0.707, 1.694, 6.695], [6.186, 9.282, 6.054], [2.077, 8.446, 6.816], [9.853, 7.606, 6.384], [4.667, 9.713, 6.442], [5.45, 0.941, 11.087], [6.283, 1.182, 12.482], [7.176, 6.89, 11.125], [6.844, 4.995, 9.116], [0.854, 7.152, 9.013], [8.84, 2.368, 11.051], [7.365, 2.613, 7.688], [4.989, 5.431, 10.511], [4.688, 10.034, 8.03], [3.793, 8.315, 10.189], [1.622, 7.612, 12.49], [0.828, 8.38, 10.113], [5.799, 10.065, 10.323], [10.065, 7.369, 8.01], [2.804, 2.816, 5.41], [7.881, 3.848, 8.606], [5.287, 3.657, 12.276], [6.516, 2.74, 12.944], [1.689, 9.894, 7.421], [1.978, 3.761, 7.687], [0.432, 5.837, 14.23], [5.902, 7.627, 8.995], [3.549, 8.567, 6.141], [7.71, 10.076, 8.077], [3.417, 0.572, 13.112], [1.834, 6.42, 13.662], [2.926, 2.761, 8.556], [8.186, 3.61, 5.391], [1.425, 3.113, 6.302], [9.42, 2.956, 16.784], [0.259, 0.842, 12.698], [9.667, 0.968, 13.893], [8.181, 8.114, 11.559], [7.946, 3.072, 12.224], [6.469, 2.986, 14.533], [0.417, 8.35, 11.667], [9.304, 6.249, 5.648], [7.235, 2.443, 6.066], [7.643, 9.903, 6.467], [7.726, 0.898, 5.775], [8.836, 3.418, 9.827], [2.732, 5.342, 12.878], [0.268, 4.088, 5.731], [0.856, 7.983, 5.833], [8.196, 4.849, 22.556], [4.235, 8.411, 19.01], [1.652, 3.096, 22.18], [4.228, 1.297, 18.966], [8.193, 1.35, 22.552], [0.18, 10.098, 20.795], [9.566, 8.347, 21.081], [3.621, 2.461, 16.677], [1.79, 4.528, 16.385], [0.178, 3.099, 20.793], [3.33, 10.06, 18.263], [1.81, 0.79, 13.055], [6.93, 5.771, 17.5], [2.903, 10.104, 20.597], [3.905, 0.944, 11.577], [1.652, 10.097, 22.182], [1.652, 6.596, 22.176], [6.903, 6.597, 22.184], [1.619, 7.265, 17.483], [10.422, 4.119, 15.538], [4.318, 8.349, 21.079], [8.607, 6.576, 18.35], [2.946, 8.349, 22.548], [8.106, 10.055, 18.468], [2.9, 6.194, 16.579], [2.712, 7.131, 14.838], [6.899, 3.096, 22.181], [9.272, 1.242, 19.008], [4.481, 3.16, 18.275], [8.268, 2.82, 18.313], [0.503, 1.348, 22.608], [3.97, 9.656, 13.579], [2.946, 4.846, 22.547], [9.566, 1.347, 21.081], [8.677, 9.976, 14.664], [5.755, 8.351, 22.609], [5.428, 3.096, 20.791], [1.539, 9.968, 17.534], [4.413, 10.023, 16.612], [9.144, 4.732, 18.923], [3.001, 3.354, 14.974], [2.905, 6.599, 20.593], [6.621, 6.69, 14.764], [5.431, 6.599, 20.794], [4.314, 1.346, 21.081], [0.505, 4.85, 22.606], [10.114, 8.597, 14.887], [8.154, 10.098, 20.598], [6.901, 10.097, 22.181], [9.564, 4.848, 21.081], [8.196, 8.347, 22.554], [6.504, 4.917, 15.633], [0.505, 8.345, 22.607], [0.208, 8.586, 16.961], [5.49, 6.916, 18.488], [8.493, 4.759, 14.992], [6.733, 10.088, 15.123], [6.995, 1.034, 17.831], [4.342, 5.101, 18.802], [8.153, 6.597, 20.598], [0.181, 6.597, 20.787], [5.754, 4.847, 22.605], [9.052, 9.956, 16.7], [7.067, 8.184, 18.502], [4.317, 4.847, 21.077], [5.752, 1.347, 22.607], [2.899, 3.093, 20.594], [2.945, 1.349, 22.556], [9.494, 6.779, 16.626], [8.15, 3.101, 20.597], [9.633, 8.388, 18.821], [5.432, 10.098, 20.788], [2.951, 6.431, 10.901], [8.892, 6.788, 14.336], [0.008, 9.834, 12.086], [4.394, 4.774, 15.505], [5.651, 1.252, 15.999], [1.092, 3.027, 14.453], [5.108, 8.53, 15.004], [7.872, 8.728, 13.03], [6.236, 3.31, 17.376], [4.662, 7.169, 16.752]]}, "structure_after_r2SCAN": {"cell_angstrom": [10.5, 10.5, 28.0], "elements": "O O O Si O O Si Si O O O O O O Si O O Si Si O O O Si O O Si Si Si Si O O O Si Si O O O O O O O O O Si O Si O O O O O O Si Si Si O Si O Si O Si O O Si O Si Si O O O O O O O Hf O O O Hf O O O Hf O O O O Hf Hf Hf O Hf Hf Hf O Hf Hf O Hf O Hf Hf O O O Hf Hf O O O O O Hf O O O Hf O O O Hf Hf O Hf O Hf Hf O O O O O O O O O Hf O O O O O O O Gd Gd O O Dy O Dy O O O", "tags": "0010101110110011100001100000111101010111100011001100110001111111000011002121222112111212221121211121112122122111121222122221211111122211222212121111111111", "positions_angstrom": [[1.993, 1.491, 8.986], [4.124, 2.274, 7.589], [3.826, 1.945, 13.958], [9.264, 4.665, 6.064], [8.524, 9.031, 10.212], [5.684, 2.677, 5.557], [4.952, 9.01, 9.358], [4.905, 3.743, 10.61], [8.165, 1.046, 10.368], [8.797, 4.752, 7.619], [9.546, 7.396, 11.88], [1.154, 5.844, 9.86], [2.145, 7.383, 8.049], [10.11, 0.345, 8.741], [6.259, 6.34, 9.822], [10.311, 2.008, 11.517], [3.446, 3.582, 9.887], [0.971, 0.713, 7.978], [4.201, 2.12, 5.983], [4.209, 0.537, 5.621], [8.827, 8.846, 6.074], [5.679, 2.374, 10.106], [8.658, 10.39, 9.34], [0.707, 1.694, 6.695], [6.186, 9.282, 6.054], [2.077, 8.446, 6.816], [9.853, 7.606, 6.384], [4.667, 9.713, 6.442], [5.419, 0.978, 11.028], [6.224, 1.234, 12.434], [7.119, 6.925, 11.075], [6.843, 5.003, 9.093], [0.854, 7.152, 9.013], [8.822, 2.39, 11.031], [7.365, 2.613, 7.688], [4.963, 5.453, 10.415], [4.688, 10.034, 8.03], [3.797, 8.295, 10.195], [1.538, 7.567, 12.483], [0.835, 8.366, 10.113], [5.78, 10.076, 10.318], [10.065, 7.369, 8.01], [2.804, 2.816, 5.41], [7.881, 3.848, 8.606], [5.301, 3.736, 12.185], [6.474, 2.79, 12.897], [1.689, 9.894, 7.421], [1.978, 3.761, 7.687], [0.219, 5.853, 14.13], [5.887, 7.65, 8.931], [3.549, 8.567, 6.141], [7.71, 10.076, 8.077], [3.345, 0.698, 12.994], [1.671, 6.416, 13.709], [2.926, 2.761, 8.556], [8.186, 3.61, 5.391], [1.425, 3.113, 6.302], [9.222, 3.042, 16.669], [0.199, 0.88, 12.635], [9.553, 1.031, 13.77], [8.119, 8.159, 11.496], [7.92, 3.088, 12.195], [6.366, 3.059, 14.472], [0.365, 8.358, 11.656], [9.304, 6.249, 5.648], [7.235, 2.443, 6.066], [7.643, 9.903, 6.467], [7.726, 0.898, 5.775], [8.841, 3.437, 9.811], [2.603, 5.262, 13.03], [0.268, 4.088, 5.731], [0.856, 7.983, 5.833], [7.96, 5.014, 22.327], [4.026, 8.575, 18.802], [1.416, 3.261, 21.951], [3.999, 1.472, 18.748], [7.958, 1.514, 22.323], [-0.056, 10.262, 20.566], [9.331, 8.511, 20.852], [3.389, 2.535, 16.453], [1.603, 4.651, 16.231], [-0.058, 3.263, 20.564], [3.122, 10.226, 18.079], [1.741, 0.858, 12.984], [6.733, 5.903, 17.383], [2.667, 10.269, 20.368], [3.853, 1.024, 11.449], [1.416, 10.262, 21.953], [1.417, 6.76, 21.947], [6.667, 6.761, 21.955], [1.402, 7.367, 17.429], [10.241, 4.174, 15.44], [4.082, 8.514, 20.849], [8.41, 6.728, 18.175], [2.711, 8.514, 22.319], [7.938, 10.209, 18.264], [2.731, 6.256, 16.67], [2.481, 7.16, 14.883], [6.663, 3.261, 21.952], [9.049, 1.401, 18.812], [4.173, 3.327, 18.026], [8.02, 2.966, 18.153], [0.268, 1.513, 22.379], [3.886, 9.781, 13.466], [2.711, 5.011, 22.317], [9.33, 1.512, 20.852], [8.529, 10.078, 14.549], [5.519, 8.516, 22.38], [5.192, 3.261, 20.561], [1.368, 10.102, 17.284], [4.236, 10.14, 16.463], [8.939, 4.888, 18.725], [2.81, 3.524, 14.752], [2.669, 6.763, 20.363], [6.416, 6.762, 14.643], [5.195, 6.764, 20.565], [4.078, 1.511, 20.852], [0.27, 5.015, 22.377], [9.976, 8.709, 14.74], [7.918, 10.262, 20.368], [6.666, 10.262, 21.951], [9.328, 5.012, 20.852], [7.961, 8.512, 22.325], [6.307, 5.012, 15.553], [0.27, 8.509, 22.378], [0.054, 8.703, 16.794], [5.323, 7.101, 18.311], [8.298, 4.835, 14.952], [6.588, 10.181, 15.014], [6.82, 1.161, 17.62], [4.019, 5.308, 18.503], [7.917, 6.762, 20.369], [-0.055, 6.761, 20.558], [5.518, 5.012, 22.376], [8.932, 10.091, 16.533], [6.876, 8.364, 18.255], [4.082, 5.012, 20.847], [5.516, 1.511, 22.378], [2.664, 3.258, 20.364], [2.709, 1.514, 22.327], [9.317, 6.921, 16.476], [7.914, 3.266, 20.367], [9.43, 8.544, 18.636], [5.197, 10.263, 20.559], [2.916, 6.404, 10.95], [8.702, 6.866, 14.254], [-0.012, 9.861, 12.026], [4.244, 4.834, 15.483], [5.454, 1.36, 15.864], [0.901, 3.086, 14.353], [4.972, 8.64, 14.91], [7.762, 8.824, 12.921], [6.002, 3.444, 17.278], [4.474, 7.306, 16.607]]}, "notes_on_the_results": {"known_limit": "Where our DFT code holds a lanthanide's 4f shell in the core, it uses pslibrary's PAW files with an added f projector. That projector was set by agreement with VASP, so a repeat in VASP isn't wholly independent. "}, "run_times": ["melt and quench of 2 cells with the learned potential PET-MAD, 64 runs (154 atoms): 1,922 to 4,210 s each on 4 vCPUs (AMD EPYC, Intel Xeon).", "r²SCAN relaxation in VASP, 128 runs (154 atoms): 624 to 10,352 s each on 16 vCPUs (AMD EPYC, Intel Xeon).", "HSE06 single point in VASP, 4 runs (154 atoms): 999 to 1,909 s each on 16 vCPUs (AMD EPYC, Intel Xeon)."]}